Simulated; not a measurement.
{"formula": "Sr2TiO4", "space_group": "P2_1/c", "property": "shifts of the vibrations at Γ with pressure", "method": {"name": "harmonic modes at Γ, from force constants by perturbation theory in r²SCAN, in cells with 2% less and more volume, with the shape and atoms relaxed", "program": "The DFT code, with our own scripts for the modes and their slopes", "known_error": "In our tests on 14 insulators without moments, half of 62 measured slopes, all under 10 cm⁻¹ per GPa, were met within 0.4, and nine in ten within 1.1."}, "notes": ["A Grüneisen parameter is −d ln ν/d ln V, and a slope is that times the frequency over the bulk modulus, both at zero pressure and 0 K.", "In our tests, two codes' Grüneisen parameters differed by up to 0.15 for lines above 170 cm⁻¹, and mostly by up to 0.4 for those from 90 to 150, and none under 90 was compared. For a line near 90 cm⁻¹ that pressure softens fast, they were −5.9 and −4.4.", "Polar modes are taken at their transverse frequencies.", "The cell's angles change too, so the axes' changes needn't add up to the volume's.", "The remaining notes are on the crystal's structure and ground state.", "In a wide-gap oxide of Ti, V, Nb, Ta, Mo or W, the gap in r²SCAN is typically 0 to 15% below the measured edge of absorption, by our tests."], "values": {"highest_mode_slope_cm-1_per_GPa": 4.8, "highest_mode_gruneisen_parameter": 0.51, "least_gruneisen_parameter_of_modes_from_50_cm-1": 0.27, "modes": [{"frequency_cm-1": 67, "symmetry": "Bg", "allowed_in": "Raman", "gruneisen_parameter": 0.3, "slope_cm-1_per_GPa": 0.3, "kinetic_energy_and_motion": "Sr 73%, O 18%"}, {"frequency_cm-1": 78, "symmetry": "Au", "allowed_in": "infrared", "gruneisen_parameter": 1.2, "slope_cm-1_per_GPa": 1.1, "kinetic_energy_and_motion": "Sr 71%, O 19%"}, {"frequency_cm-1": 79, "symmetry": "Bu", "allowed_in": "infrared", "gruneisen_parameter": 1.1, "slope_cm-1_per_GPa": 1.1, "kinetic_energy_and_motion": "Sr 55%, O 27%, Ti 18%"}, {"frequency_cm-1": 85, "symmetry": "Ag", "allowed_in": "Raman", "gruneisen_parameter": 2.8, "slope_cm-1_per_GPa": 2.8, "kinetic_energy_and_motion": "Sr 73%, O 19%"}, {"frequency_cm-1": 88, "symmetry": "Au", "allowed_in": "infrared", "gruneisen_parameter": 3.5, "slope_cm-1_per_GPa": 3.6, "kinetic_energy_and_motion": "Sr 74%, O 25%"}, {"frequency_cm-1": 90, "symmetry": "Ag", "allowed_in": "Raman", "gruneisen_parameter": 2.5, "slope_cm-1_per_GPa": 2.7, "kinetic_energy_and_motion": "Sr 75%, O 21%"}, {"frequency_cm-1": 97, "symmetry": "Au", "allowed_in": "infrared", "gruneisen_parameter": 2.6, "slope_cm-1_per_GPa": 2.9, "kinetic_energy_and_motion": "Sr 76%, O 17%"}, {"frequency_cm-1": 101, "symmetry": "Bg", "allowed_in": "Raman", "gruneisen_parameter": 0.9, "slope_cm-1_per_GPa": 1.0, "kinetic_energy_and_motion": "Sr 79%"}, {"frequency_cm-1": 107, "symmetry": "Ag", "allowed_in": "Raman", "gruneisen_parameter": 1.9, "slope_cm-1_per_GPa": 2.4, "kinetic_energy_and_motion": "Sr 65%, O 23%"}, {"frequency_cm-1": 111, "symmetry": "Bg", "allowed_in": "Raman", "gruneisen_parameter": 0.8, "slope_cm-1_per_GPa": 1.1, "kinetic_energy_and_motion": "Sr 70%, O 15%"}, {"frequency_cm-1": 112, "symmetry": "Ag", "allowed_in": "Raman", "gruneisen_parameter": 1.5, "slope_cm-1_per_GPa": 2.0, "kinetic_energy_and_motion": "Sr 78%"}, {"frequency_cm-1": 115, "symmetry": "Bg", "allowed_in": "Raman", "gruneisen_parameter": 2.5, "slope_cm-1_per_GPa": 3.4, "kinetic_energy_and_motion": "Sr 84%"}, {"frequency_cm-1": 117, "symmetry": "Bu", "allowed_in": "infrared", "gruneisen_parameter": 3.8, "slope_cm-1_per_GPa": 5.2, "kinetic_energy_and_motion": "O 53%, Sr 47%"}, {"frequency_cm-1": 121, "symmetry": "Ag", "allowed_in": "Raman", "gruneisen_parameter": 2.8, "slope_cm-1_per_GPa": 4.0, "kinetic_energy_and_motion": "Sr 72%, O 25%"}, {"frequency_cm-1": 130, "symmetry": "Au", "allowed_in": "infrared", "gruneisen_parameter": 1.7, "slope_cm-1_per_GPa": 2.6, "kinetic_energy_and_motion": "Sr 79%, O 20%"}, {"frequency_cm-1": 132, "symmetry": "Ag", "allowed_in": "Raman", "gruneisen_parameter": 2.0, "slope_cm-1_per_GPa": 3.2, "kinetic_energy_and_motion": "Sr 82%"}, {"frequency_cm-1": 134, "symmetry": "Bg", "allowed_in": "Raman", "gruneisen_parameter": 2.2, "slope_cm-1_per_GPa": 3.5, "kinetic_energy_and_motion": "Sr 70%, O 19%"}, {"frequency_cm-1": 135, "symmetry": "Au", "allowed_in": "infrared", "gruneisen_parameter": 2.3, "slope_cm-1_per_GPa": 3.8, "kinetic_energy_and_motion": "Sr 70%, O 29%"}, {"frequency_cm-1": 137, "symmetry": "Bu", "allowed_in": "infrared", "gruneisen_parameter": 2.1, "slope_cm-1_per_GPa": 3.4, "kinetic_energy_and_motion": "Sr 74%, O 19%"}, {"frequency_cm-1": 140, "symmetry": "Bu", "allowed_in": "infrared", "gruneisen_parameter": 2.0, "slope_cm-1_per_GPa": 3.2, "kinetic_energy_and_motion": "Sr 49%, O 48%"}, {"frequency_cm-1": 143, "symmetry": "Ag", "allowed_in": "Raman", "gruneisen_parameter": 1.9, "slope_cm-1_per_GPa": 3.1, "kinetic_energy_and_motion": "Sr 56%, O 34%"}, {"frequency_cm-1": 151, "symmetry": "Au", "allowed_in": "infrared", "gruneisen_parameter": 1.4, "slope_cm-1_per_GPa": 2.6, "kinetic_energy_and_motion": "Sr 49%, O 45%"}, {"frequency_cm-1": 156, "symmetry": "Bu", "allowed_in": "infrared", "gruneisen_parameter": 2.0, "slope_cm-1_per_GPa": 3.7, "kinetic_energy_and_motion": "Sr 76%, O 23%"}, {"frequency_cm-1": 158, "symmetry": "Bu", "allowed_in": "infrared", "gruneisen_parameter": 2.1, "slope_cm-1_per_GPa": 3.9, "kinetic_energy_and_motion": "O 52%, Sr 38%"}, {"frequency_cm-1": 166, "symmetry": "Bg", "allowed_in": "Raman", "gruneisen_parameter": 2.4, "slope_cm-1_per_GPa": 4.8, "kinetic_energy_and_motion": "Sr 59%, O 30%"}, {"frequency_cm-1": 173, "symmetry": "Au", "allowed_in": "infrared", "gruneisen_parameter": 2.39, "slope_cm-1_per_GPa": 4.9, "kinetic_energy_and_motion": "O 54%, Sr 29%, Ti 17%"}, {"frequency_cm-1": 181, "symmetry": "Ag", "allowed_in": "Raman", "gruneisen_parameter": 1.76, "slope_cm-1_per_GPa": 3.8, "kinetic_energy_and_motion": "O 48%, Ti 30%, Sr 23%; shifts TiO₄ groups"}, {"frequency_cm-1": 184, "symmetry": "Bg", "allowed_in": "Raman", "gruneisen_parameter": 1.41, "slope_cm-1_per_GPa": 3.1, "kinetic_energy_and_motion": "O 73%, Ti 17%"}, {"frequency_cm-1": 187, "symmetry": "Au", "allowed_in": "infrared", "gruneisen_parameter": 2.52, "slope_cm-1_per_GPa": 5.6, "kinetic_energy_and_motion": "O 45%, Sr 44%"}, {"frequency_cm-1": 191, "symmetry": "Bg", "allowed_in": "Raman", "gruneisen_parameter": 1.75, "slope_cm-1_per_GPa": 3.9, "kinetic_energy_and_motion": "Sr 61%, O 28%"}, {"frequency_cm-1": 195, "symmetry": "Bu", "allowed_in": "infrared", "gruneisen_parameter": 2.11, "slope_cm-1_per_GPa": 4.9, "kinetic_energy_and_motion": "Sr 43%, O 43%"}, {"frequency_cm-1": 196, "symmetry": "Ag", "allowed_in": "Raman", "gruneisen_parameter": 1.76, "slope_cm-1_per_GPa": 4.1, "kinetic_energy_and_motion": "O 54%, Sr 28%, Ti 19%"}, {"frequency_cm-1": 200, "symmetry": "Bu", "allowed_in": "infrared", "gruneisen_parameter": 1.92, "slope_cm-1_per_GPa": 4.5, "kinetic_energy_and_motion": "O 59%, Sr 24%, Ti 17%"}, {"frequency_cm-1": 201, "symmetry": "Bg", "allowed_in": "Raman", "gruneisen_parameter": 2.26, "slope_cm-1_per_GPa": 5.4, "kinetic_energy_and_motion": "O 57%, Sr 31%"}, {"frequency_cm-1": 206, "symmetry": "Au", "allowed_in": "infrared", "gruneisen_parameter": 1.13, "slope_cm-1_per_GPa": 2.8, "kinetic_energy_and_motion": "O 44%, Ti 44%; shifts TiO₄ groups"}, {"frequency_cm-1": 209, "symmetry": "Ag", "allowed_in": "Raman", "gruneisen_parameter": 2.27, "slope_cm-1_per_GPa": 5.6, "kinetic_energy_and_motion": "O 46%, Ti 29%, Sr 25%; shifts TiO₄ groups"}, {"frequency_cm-1": 214, "symmetry": "Bu", "allowed_in": "infrared", "gruneisen_parameter": 1.97, "slope_cm-1_per_GPa": 5.0, "kinetic_energy_and_motion": "Sr 52%, O 40%"}, {"frequency_cm-1": 216, "symmetry": "Ag", "allowed_in": "Raman", "gruneisen_parameter": 0.82, "slope_cm-1_per_GPa": 2.1, "kinetic_energy_and_motion": "O 90%; turns TiO₄ groups"}, {"frequency_cm-1": 217, "symmetry": "Bg", "allowed_in": "Raman", "gruneisen_parameter": 1.67, "slope_cm-1_per_GPa": 4.3, "kinetic_energy_and_motion": "O 44%, Sr 30%, Ti 26%"}, {"frequency_cm-1": 218, "symmetry": "Au", "allowed_in": "infrared", "gruneisen_parameter": 1.38, "slope_cm-1_per_GPa": 3.6, "kinetic_energy_and_motion": "O 70%, Sr 17%; turns TiO₄ groups"}, {"frequency_cm-1": 234, "symmetry": "Bg", "allowed_in": "Raman", "gruneisen_parameter": 1.21, "slope_cm-1_per_GPa": 3.3, "kinetic_energy_and_motion": "O 70%, Ti 18%"}, {"frequency_cm-1": 240, "symmetry": "Bu", "allowed_in": "infrared", "gruneisen_parameter": 0.96, "slope_cm-1_per_GPa": 2.7, "kinetic_energy_and_motion": "O 85%; turns TiO₄ groups"}, {"frequency_cm-1": 245, "symmetry": "Au", "allowed_in": "infrared", "gruneisen_parameter": 1.3, "slope_cm-1_per_GPa": 3.8, "kinetic_energy_and_motion": "O 86%; turns TiO₄ groups"}, {"frequency_cm-1": 247, "symmetry": "Bg", "allowed_in": "Raman", "gruneisen_parameter": 1.12, "slope_cm-1_per_GPa": 3.3, "kinetic_energy_and_motion": "O 86%; turns TiO₄ groups"}, {"frequency_cm-1": 250, "symmetry": "Ag", "allowed_in": "Raman", "gruneisen_parameter": 1.26, "slope_cm-1_per_GPa": 3.7, "kinetic_energy_and_motion": "O 83%; turns TiO₄ groups"}, {"frequency_cm-1": 285, "symmetry": "Bu", "allowed_in": "infrared", "gruneisen_parameter": 0.57, "slope_cm-1_per_GPa": 1.9, "kinetic_energy_and_motion": "O 85%; bends TiO₄ groups"}, {"frequency_cm-1": 295, "symmetry": "Ag", "allowed_in": "Raman", "gruneisen_parameter": 0.54, "slope_cm-1_per_GPa": 1.9, "kinetic_energy_and_motion": "O 92%; bends TiO₄ groups"}, {"frequency_cm-1": 304, "symmetry": "Au", "allowed_in": "infrared", "gruneisen_parameter": 0.63, "slope_cm-1_per_GPa": 2.3, "kinetic_energy_and_motion": "O 92%; bends TiO₄ groups"}, {"frequency_cm-1": 314, "symmetry": "Au", "allowed_in": "infrared", "gruneisen_parameter": 0.73, "slope_cm-1_per_GPa": 2.7, "kinetic_energy_and_motion": "O 90%; bends TiO₄ groups"}, {"frequency_cm-1": 322, "symmetry": "Bg", "allowed_in": "Raman", "gruneisen_parameter": 0.38, "slope_cm-1_per_GPa": 1.4, "kinetic_energy_and_motion": "O 87%; bends TiO₄ groups"}, {"frequency_cm-1": 330, "symmetry": "Au", "allowed_in": "infrared", "gruneisen_parameter": 0.48, "slope_cm-1_per_GPa": 1.9, "kinetic_energy_and_motion": "O 76%, Ti 22%; bends TiO₄ groups"}, {"frequency_cm-1": 331, "symmetry": "Bu", "allowed_in": "infrared", "gruneisen_parameter": 0.35, "slope_cm-1_per_GPa": 1.4, "kinetic_energy_and_motion": "O 79%, Ti 21%; bends TiO₄ groups"}, {"frequency_cm-1": 340, "symmetry": "Ag", "allowed_in": "Raman", "gruneisen_parameter": 0.61, "slope_cm-1_per_GPa": 2.5, "kinetic_energy_and_motion": "O 94%; bends TiO₄ groups"}, {"frequency_cm-1": 346, "symmetry": "Bg", "allowed_in": "Raman", "gruneisen_parameter": 0.65, "slope_cm-1_per_GPa": 2.6, "kinetic_energy_and_motion": "O 96%; bends TiO₄ groups"}, {"frequency_cm-1": 353, "symmetry": "Au", "allowed_in": "infrared", "gruneisen_parameter": 0.48, "slope_cm-1_per_GPa": 2.0, "kinetic_energy_and_motion": "O 85%; bends TiO₄ groups"}, {"frequency_cm-1": 355, "symmetry": "Ag", "allowed_in": "Raman", "gruneisen_parameter": 0.43, "slope_cm-1_per_GPa": 1.8, "kinetic_energy_and_motion": "O 88%; bends TiO₄ groups"}, {"frequency_cm-1": 359, "symmetry": "Bu", "allowed_in": "infrared", "gruneisen_parameter": 0.27, "slope_cm-1_per_GPa": 1.1, "kinetic_energy_and_motion": "O 73%, Ti 25%; bends TiO₄ groups"}, {"frequency_cm-1": 361, "symmetry": "Bg", "allowed_in": "Raman", "gruneisen_parameter": 0.67, "slope_cm-1_per_GPa": 2.9, "kinetic_energy_and_motion": "O 92%; bends TiO₄ groups"}, {"frequency_cm-1": 367, "symmetry": "Bu", "allowed_in": "infrared", "gruneisen_parameter": 0.6, "slope_cm-1_per_GPa": 2.6, "kinetic_energy_and_motion": "O 85%; bends TiO₄ groups"}, {"frequency_cm-1": 376, "symmetry": "Bg", "allowed_in": "Raman", "gruneisen_parameter": 0.54, "slope_cm-1_per_GPa": 2.4, "kinetic_energy_and_motion": "O 88%; bends TiO₄ groups"}, {"frequency_cm-1": 386, "symmetry": "Ag", "allowed_in": "Raman", "gruneisen_parameter": 0.7, "slope_cm-1_per_GPa": 3.2, "kinetic_energy_and_motion": "O 81%, Ti 15%; bends TiO₄ groups"}, {"frequency_cm-1": 389, "symmetry": "Au", "allowed_in": "infrared", "gruneisen_parameter": 0.48, "slope_cm-1_per_GPa": 2.2, "kinetic_energy_and_motion": "O 80%, Ti 19%; bends TiO₄ groups"}, {"frequency_cm-1": 392, "symmetry": "Ag", "allowed_in": "Raman", "gruneisen_parameter": 0.45, "slope_cm-1_per_GPa": 2.1, "kinetic_energy_and_motion": "O 86%; bends TiO₄ groups"}, {"frequency_cm-1": 393, "symmetry": "Bg", "allowed_in": "Raman", "gruneisen_parameter": 0.58, "slope_cm-1_per_GPa": 2.7, "kinetic_energy_and_motion": "O 80%; bends TiO₄ groups"}, {"frequency_cm-1": 398, "symmetry": "Bu", "allowed_in": "infrared", "gruneisen_parameter": 0.67, "slope_cm-1_per_GPa": 3.1, "kinetic_energy_and_motion": "O 85%; bends TiO₄ groups"}, {"frequency_cm-1": 665, "symmetry": "Ag", "allowed_in": "Raman", "gruneisen_parameter": 0.67, "slope_cm-1_per_GPa": 5.3, "kinetic_energy_and_motion": "O 65%, Ti 35%; stretches Ti–O antisymmetrically"}, {"frequency_cm-1": 674, "symmetry": "Au", "allowed_in": "infrared", "gruneisen_parameter": 0.86, "slope_cm-1_per_GPa": 6.9, "kinetic_energy_and_motion": "O 64%, Ti 36%; stretches Ti–O antisymmetrically"}, {"frequency_cm-1": 676, "symmetry": "Bu", "allowed_in": "infrared", "gruneisen_parameter": 0.77, "slope_cm-1_per_GPa": 6.1, "kinetic_energy_and_motion": "O 67%, Ti 33%; stretches Ti–O antisymmetrically"}, {"frequency_cm-1": 682, "symmetry": "Ag", "allowed_in": "Raman", "gruneisen_parameter": 0.89, "slope_cm-1_per_GPa": 7.2, "kinetic_energy_and_motion": "O 63%, Ti 37%; stretches Ti–O antisymmetrically"}, {"frequency_cm-1": 683, "symmetry": "Bg", "allowed_in": "Raman", "gruneisen_parameter": 0.69, "slope_cm-1_per_GPa": 5.5, "kinetic_energy_and_motion": "O 65%, Ti 35%; stretches Ti–O antisymmetrically"}, {"frequency_cm-1": 684, "symmetry": "Bu", "allowed_in": "infrared", "gruneisen_parameter": 0.78, "slope_cm-1_per_GPa": 6.3, "kinetic_energy_and_motion": "O 65%, Ti 35%; stretches Ti–O antisymmetrically"}, {"frequency_cm-1": 710, "symmetry": "Bg", "allowed_in": "Raman", "gruneisen_parameter": 0.72, "slope_cm-1_per_GPa": 6.0, "kinetic_energy_and_motion": "O 64%, Ti 36%; stretches Ti–O antisymmetrically"}, {"frequency_cm-1": 713, "symmetry": "Au", "allowed_in": "infrared", "gruneisen_parameter": 0.69, "slope_cm-1_per_GPa": 5.8, "kinetic_energy_and_motion": "O 76%, Ti 24%; stretches Ti–O"}, {"frequency_cm-1": 722, "symmetry": "Bu", "allowed_in": "infrared", "gruneisen_parameter": 0.75, "slope_cm-1_per_GPa": 6.4, "kinetic_energy_and_motion": "O 81%, Ti 19%; stretches Ti–O"}, {"frequency_cm-1": 736, "symmetry": "Ag", "allowed_in": "Raman", "gruneisen_parameter": 0.68, "slope_cm-1_per_GPa": 5.9, "kinetic_energy_and_motion": "O 74%, Ti 25%; stretches Ti–O"}, {"frequency_cm-1": 759, "symmetry": "Bg", "allowed_in": "Raman", "gruneisen_parameter": 0.74, "slope_cm-1_per_GPa": 6.6, "kinetic_energy_and_motion": "O 84%, Ti 15%; stretches Ti–O"}, {"frequency_cm-1": 765, "symmetry": "Au", "allowed_in": "infrared", "gruneisen_parameter": 0.69, "slope_cm-1_per_GPa": 6.3, "kinetic_energy_and_motion": "O 70%, Ti 29%; stretches Ti–O antisymmetrically"}, {"frequency_cm-1": 778, "symmetry": "Ag", "allowed_in": "Raman", "gruneisen_parameter": 0.5, "slope_cm-1_per_GPa": 4.6, "kinetic_energy_and_motion": "O 90%; stretches Ti–O"}, {"frequency_cm-1": 783, "symmetry": "Bg", "allowed_in": "Raman", "gruneisen_parameter": 0.48, "slope_cm-1_per_GPa": 4.4, "kinetic_energy_and_motion": "O 81%, Ti 19%; stretches Ti–O"}, {"frequency_cm-1": 792, "symmetry": "Au", "allowed_in": "infrared", "gruneisen_parameter": 0.49, "slope_cm-1_per_GPa": 4.6, "kinetic_energy_and_motion": "O 91%; stretches Ti–O"}, {"frequency_cm-1": 801, "symmetry": "Bu", "allowed_in": "infrared", "gruneisen_parameter": 0.51, "slope_cm-1_per_GPa": 4.8, "kinetic_energy_and_motion": "O 87%; stretches Ti–O"}], "bulk_modulus_GPa": 85, "percent_change_of_axes_for_1_percent_of_volume": {"a": 0.36, "b": 0.29, "c": 0.39}}, "structure": {"cell": {"a": 5.956, "b": 7.296, "c": 11.12, "beta": 116.27}, "sites": [["Sr", "4e", 0.0107, 0.0014, 0.2974], ["Sr", "4e", 0.2877, 0.6541, 0.5668], ["Ti", "4e", 0.3548, 0.2176, 0.5832], ["O", "4e", 0.1425, 0.1651, 0.1366], ["O", "4e", 0.2648, 0.5175, 0.0547], ["O", "4e", 0.2839, 0.1667, 0.9249], ["O", "4e", 0.3147, 0.7443, 0.7991]], "relaxed_in": "r²SCAN", "starting_structure": "a guess, made by putting other elements into another crystal's structure, and relaxing or resizing it with learned potentials"}, "ground_state": {"method": "r²SCAN", "program": "dft", "energy_above_hull_meV_per_atom": 34, "magnetic_order": "none"}, "notes_on_the_results": {"notes": ["A separate calculation of its harmonic spectrum, by frozen waves, found no imaginary mode at its own wavevectors.", "The remaining notes are on the crystal's structure and ground state.", "The crystal lies 34 meV per atom above another structure of this formula, a measured one (COD 1517788) in space group I4/mmm."]}, "run_times": {"this_property": ["r²SCAN relaxation in a fixed cell, 7 runs (28 atoms, 90 k-points): from 20 s (2 steps) to 61 s (4 steps) on 16 vCPUs, summing to 4.3 min.", "r²SCAN DFPT Γ-point phonons with their ground state, 3 runs (28 atoms, 24 k-points): 53 to 64 s each on 16 vCPUs (AMD EPYC), summing to 3.0 min.", "Together these used 2.0 vCPU-hours."]}}